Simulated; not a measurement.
{"formula": "Mo2B", "space_group": "I4/mcm", "property": "phonon spectrum", "method": {"name": "harmonic phonons by finite displacements in r²SCAN", "program": "Our DFT code for the forces and phonopy 4.13 for the interpolation, with our own scripts for the force constants and sums", "known_error": "In our tests of r²SCAN, 11 of 136 crystals with a measured structure had an imaginary mode, and in 7 crystals whose lowest mode was at 20i to 73i cm⁻¹, VASP's lay within 9 cm⁻¹ of it."}, "notes": ["The force constants are from frozen waves at 8 distinct wavevectors, on a superlattice that is at least 11 Å across.", "The electrons are smeared by 0.15 eV, which weakens any anomaly that comes from the Fermi surface.", "The zone's boundary is listed only where a wave doubles the cell.", "In a metal an imaginary mode can depend on the functional: in our test on a compound without moments, one of about 70i cm⁻¹ in r²SCAN was a real 75 in PBEsol.", "The k-points can move a metal's low modes far: in our tests a denser mesh raised one by half in one metal, and made a large imaginary one real in another.", "The dispersion's lines are in the reciprocal axes of the conventional cell, and run from Γ up to the wave that doubles the primitive cell. A point with * is interpolated, which is least sure for the lowest branches, and can make a real mode imaginary.", "A negative frequency is an imaginary one.", "Wavevectors q are in the reciprocal axes of the conventional cell."], "caution": "Some of these results are doubtful; see the notes after them.", "values": {"has_imaginary_modes": true, "most_imaginary_frequency_cm-1": -140, "most_imaginary_at": "Γ", "highest_frequency_cm-1": 575, "optical_frequencies_at_gamma_cm-1": [-140, 215, 215, 224, 224, 227, 230, 239, 241, 368, 409, 555, 555, 575, 575], "frequencies_at_zone_boundary_cm-1": {"q = (1/2, 1/2, 0)": [63, 157, 159, 163, 164, 176, 181, 208, 224, 230, 233, 237, 338, 419, 544, 549, 557, 564], "q = (1/2, 0, 1/2)": [134, 134, 168, 168, 189, 189, 199, 199, 225, 225, 251, 251, 384, 384, 549, 549, 555, 555], "q = (0, 0, 1)": [161, 161, 176, 182, 182, 191, 203, 203, 229, 229, 255, 263, 296, 430, 544, 544, 553, 553]}, "dispersion_cm-1": {"(ζ, 0, 0)": {"ζ = 0": [-140, 0, 0, 0, 215, 215, 224, 224, 227, 230, 239, 241, 368, 409, 555, 555, 575, 575], "ζ = 1/4*": [-134, 59, 63, 109, 196, 210, 216, 221, 230, 232, 234, 248, 355, 410, 550, 551, 573, 573], "ζ = 1/2*": [-87, 112, 121, 176, 193, 194, 199, 219, 220, 235, 239, 248, 327, 416, 545, 547, 565, 565], "ζ = 3/4*": [117, 149, 170, 172, 179, 191, 206, 218, 225, 230, 247, 255, 306, 425, 549, 549, 551, 551], "ζ = 1": [161, 161, 176, 182, 182, 191, 203, 203, 229, 229, 255, 263, 296, 430, 544, 544, 553, 553]}, "(ζ, ζ, 0)": {"ζ = 0": [-140, 0, 0, 0, 215, 215, 224, 224, 227, 230, 239, 241, 368, 409, 555, 555, 575, 575], "ζ = 1/8*": [-137, 42, 43, 80, 202, 213, 219, 224, 229, 230, 238, 244, 361, 409, 552, 553, 573, 574], "ζ = 1/4*": [-120, 84, 86, 147, 185, 205, 206, 226, 228, 228, 232, 246, 348, 412, 547, 550, 568, 572], "ζ = 3/8*": [-65, 125, 126, 173, 187, 187, 197, 205, 224, 228, 234, 240, 340, 417, 544, 549, 561, 567], "ζ = 1/2": [63, 157, 159, 163, 164, 176, 181, 208, 224, 230, 233, 237, 338, 419, 544, 549, 557, 564]}, "(0, 0, ζ)": {"ζ = 0": [-140, 0, 0, 0, 215, 215, 224, 224, 227, 230, 239, 241, 368, 409, 555, 555, 575, 575], "ζ = 1/4*": [12, 73, 73, 122, 186, 206, 206, 220, 220, 225, 233, 246, 379, 401, 550, 550, 571, 571], "ζ = 1/2*": [124, 124, 171, 178, 190, 190, 205, 209, 209, 209, 212, 257, 383, 406, 544, 544, 560, 560], "ζ = 3/4*": [142, 142, 186, 186, 186, 199, 200, 207, 207, 233, 245, 254, 338, 425, 543, 543, 553, 553], "ζ = 1": [161, 161, 176, 182, 182, 191, 203, 203, 229, 229, 255, 263, 296, 430, 544, 544, 553, 553]}}, "density_of_states": {"bin_width_cm-1": 40, "percent_of_modes": [0, 1, 4, 9, 21, 21, 9, 0, 3, 4, 4, 0, 0, 17, 5], "percent_imaginary": 1.2}, "mean_frequency_cm-1": null, "zero_point_energy_meV_per_atom": null, "vibrational_entropy_J_per_K_mol_atoms": null, "isochoric_heat_capacity_J_per_K_mol_atoms": null}, "structure": {"cell": {"a": 5.539, "c": 4.749}, "sites": [["Mo", "8h", 0.1695, 0.6695, 0], ["B", "4a", 0, 0, 0.25]], "relaxed_in": "r²SCAN", "starting_structure": "a measured one from the Crystallography Open Database"}, "ground_state": {"method": "r²SCAN", "program": "our DFT code", "energy_above_hull_meV_per_atom": 24, "magnetic_order": "none"}, "notes_on_the_results": {"notes": ["The imaginary modes weren't calculated again with more k-points, although too few can make one where the bands are steep.", "There are imaginary modes at 2 of the 8 wavevectors that were calculated. The lowest calculated mode is 140i cm⁻¹ at Γ. It has 50% of its kinetic energy on B and 50% on Mo. B moves furthest. So the crystal, as calculated, would distort at 0 K, unless zero-point motion prevents it. Heat can make such a structure stable, which harmonic phonons can't show.", "The sums over the modes don't count as values, since they need every mode to be real. With every imaginary mode, which is 1.2% of all, taken as a real one of the same size, the sums over the zone give a mean frequency of 291 cm⁻¹, a zero-point energy of 54.2 meV per atom, and at 298 K an entropy of 22.4 and a heat capacity of 20.7 J/(K·mol of atoms). The lowest gap in the spectrum runs from 263 to 296 cm⁻¹.", "The remaining notes are on the crystal's structure and ground state.", "Learned potentials relaxed some other structures of this formula and put them higher, and DFT didn't calculate them, so one may still be lower."]}, "run_times": {"this_property": ["Our DFT code, r²SCAN single point (6 atoms, 1,536 k-points): 13 s on 4 vCPUs (AMD EPYC).", "Our DFT code, r²SCAN single point, 28 runs: from 15 s (6 atoms, 1,536 k-points) to 2.5 min (36 atoms, 256 k-points) on 16 vCPUs (AMD EPYC), summing to 30 min.", "phonopy, phonon spectrum and thermal properties from given force constants (6 atoms): 2 s on 4 vCPUs (AMD EPYC).", "phonopy, phonon density of states from given force constants (6 atoms): 2 s on 4 vCPUs (AMD EPYC).", "phonopy, phonon dispersion from given force constants (6 atoms): 1 s on 4 vCPUs (AMD EPYC).", "Together these used 8.1 vCPU-hours."]}}